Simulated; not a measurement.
{"formula": "PbVO3", "space_group": "P4mm", "property": "spontaneous polarisation and its reversal", "method": {"name": "r²SCAN+U (U = 1 eV on V), with a search for a non-polar structure from which the Berry phase could be followed, at 0 K", "program": "The DFT code, with our own scripts for that search", "known_error": "The error of these figures isn't known, since our tests against measurement counted no such run."}, "notes": ["Those differ slightly, which adds to the error of any difference between the runs, and can by itself fail a check.", "References were sought only in the cell of the crystal's magnetic order. An antipolar order that needs a larger cell wasn't tried, and could lie far lower, even below the crystal.", "The values leave out spin–orbit coupling.", "The remaining notes are on the crystal's structure and ground state.", "The measured crystal that matches it was made under high pressure, and may be only metastable at normal pressure.", "r²SCAN+U can choose the wrong magnetic order, or give one to a crystal that really has none.", "A U can give moments to a compound with one d electron that really has none, as it does the metal SrVO₃, and VO₂, whose ions really pair."], "caution": "Some of these results are doubtful; see the notes after them.", "values": {"spontaneous_polarisation_μC_per_cm2": null, "switching_barrier_upper_bound_meV_per_atom": null, "polar_well_depth_upper_bound_meV_per_atom": null, "ideal_switching_field_upper_bound_MV_per_cm": null}, "structure": {"cell": {"a": 3.79, "c": 4.771}, "sites": [["Pb", "1a", 0, 0, 0], ["V", "1b", 0.5, 0.5, 0.4317], ["O", "1b", 0.5, 0.5, 0.7766], ["O", "2c", 0.5, 0, 0.3068]], "relaxed_in": "r²SCAN+U (U = 1 eV on V)", "starting_structure": "a measured one from the Crystallography Open Database"}, "ground_state": {"method": "r²SCAN+U", "program": "dft", "energy_above_hull_meV_per_atom": 15, "magnetic_order": "antiferromagnetic"}, "notes_on_the_results": {"notes": ["No polarisation or barrier is given. The reference is a non-polar structure halfway to the reversed crystal, but it came out with no gap, or one under 0.15 eV, which in a magnet may be a failing of the calculation. Each atom is taken straight to a nearby place of its kind in the reversed copy, so routes on which a group turns far, and most on which layers slide, aren't tried.", "Relaxed with its symmetry held, the reference has space group P4/mmm, and came out 91.2 meV per atom above the crystal.", "With its own axes and origin, it has a = 3.953 Å and c = 3.769 Å, with Pb at 1a (0, 0, 0), V at 1d (0.5, 0.5, 0.5), O at 1c (0.5, 0.5, 0) and O at 2e (0, 0.5, 0.5).", "This reference did relax, but we give no depth for the polar well where a calculation on its route failed or is in doubt.", "With a U this crystal's electrons have several states, which weren't searched again in the reference. That could therefore lie lower, so its energy, the well's depth and the field aren't given as values. Where a reference slides back into the crystal, it is relaxed again from a symmetric filling of the orbitals, which can leave it tens of meV per atom too high."]}, "run_times": {"this_property": ["r²SCAN+U relaxation (10 atoms, 75 k-points, spin-polarised, 9 steps): 53 s on 4 vCPUs (AMD EPYC).", "r²SCAN+U relaxation (10 atoms, 7×7×7 k-mesh, spin-polarised, 9 steps): 14 s on 16 vCPUs (AMD EPYC).", "r²SCAN+U single point (10 atoms, 9×9×9 k-mesh, spin-polarised): 19 s on 4 vCPUs (AMD EPYC).", "Together these used 8.5 vCPU-minutes."]}}